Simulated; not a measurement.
{"formula": "La4IrAg3", "space_group": "P4/mmm", "property": "orbital make-up of the electronic states", "method": {"name": "r²SCAN, with Löwdin's projections of the states", "program": "our DFT code", "known_error": "In our tests on 61 crystals, our DFT code and VASP agreed within 0.05 eV on a centre and 1 point on a share nine times in ten, but another choice of orbitals often changes a share by 10 to 60% of itself, and typically moves a centre by 0.1 eV, or by 0.3 for an early metal's d and 0.7 for a metal's p."}, "notes": ["Our DFT code projects the states on free atoms' orbitals, made orthogonal by Löwdin's method, and our own script averages over energy, so counts and shares are approximate.", "A shell's centre is the mean energy of the middle 80% of its filled states, over all its element's atoms, and its marks are the means around their 10% and 90% points. Its count includes its share of the bonds, so a formally empty shell has one too.", "Energies are from the Fermi level, and states are counted down to −12 eV, or −17 for La 5d. A shell may have gaps between its marks, so its centre is a mean and needn't be a level. Weight in a distant band can pull a mark far out, and the centre too.", "Densities of states are of both spins, and are converged to about 5%, except beside narrow peaks and in dips. Those at the Fermi level are averaged over about 0.1 eV, so beside a steep edge they take in its tail.", "The rest of the states lies in shells that aren't named, such as most elements' outer s, or in no orbital, as between the atoms. Most metals' empty p shells aren't projected on, so their neighbours' counts and shares take in part of that weight.", "The d shell of La is wide enough to take in part of the neighbours' states, so its weight in the filled states and at the Fermi level can be too high.", "The f shell of La is empty in the free atom, so its count is mixed in from other states, and its weight in the filled states and at the Fermi level depends much on the projection.", "These states are calculated without spin–orbit coupling, which would split Ir 5d."], "values": {"filled_shells": {"La 5d": {"electrons_per_atom": 2.2, "centre_eV": -2.04, "lower_mark_eV": -4.8, "upper_mark_eV": -0.2}, "La 4f": {"electrons_per_atom": 0.2, "centre_eV": -1.74, "lower_mark_eV": -4.6, "upper_mark_eV": -0.1}, "Ir 5d": {"electrons_per_atom": 8.0, "centre_eV": -2.38, "lower_mark_eV": -3.3, "upper_mark_eV": -1.4}, "Ag 4d": {"electrons_per_atom": 9.7, "centre_eV": -5.09, "lower_mark_eV": -5.3, "upper_mark_eV": -4.7}}, "states_at_the_fermi_level_per_eV_per_atom": 0.85, "mean_states_per_eV_per_atom_in_ranges_from_the_fermi_level": {"−1.5 to 0 eV": 0.53, "−0.3 to 0 eV": 0.84, "0 to 0.3 eV": 0.92, "0 to 1.5 eV": 1.15}, "shares_at_the_fermi_level_percent": {"La 5d": 64, "La 4f": 7, "Ir 5d": 6, "Ag 4d": 3, "the rest": 20}, "states_at_the_fermi_level_per_eV_per_atom_of_its_element": {"La 5d": 1.08, "La 4f": 0.12, "Ir 5d": 0.38, "Ag 4d": 0.078}}, "structure": {"cell": {"a": 3.711, "c": 15.371}, "sites": [["La", "2g", 0, 0, 0.1083], ["La", "2g", 0, 0, 0.3708], ["Ir", "1c", 0.5, 0.5, 0], ["Ag", "1d", 0.5, 0.5, 0.5], ["Ag", "2h", 0.5, 0.5, 0.2454]], "relaxed_in": "r²SCAN", "starting_structure": "a calculated one from the Alexandria database"}, "ground_state": {"method": "r²SCAN", "program": "our DFT code", "energy_above_hull_meV_per_atom": 65, "magnetic_order": "none"}, "notes_on_the_results": {"notes": ["Within 1.5 eV of the Fermi level the density of states, per eV and atom and averaged over about 0.1 eV, is highest (1.85) at the upper end of that range. Within 1.5 eV of the Fermi level it is lowest (0.17) at −1.40 eV."]}, "run_times": {"this_property": ["Our DFT code, r²SCAN single point with density of states (8 atoms, 300 k-points, 1,620-point k-mesh for the density of states): 18 s on 16 vCPUs (AMD EPYC)."]}}